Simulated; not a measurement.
{"formula": "Ba2CdBiSb", "space_group": "Cmc2_1", "property": "refractive index and optical absorption", "method": {"name": "r²SCAN+rVV10 by independent particles, moved to HSE06's gap, without excitons, local fields, phonons or spin–orbit coupling", "program": "dft", "known_error": "In our test on PbTe, whose gap spin–orbit coupling nearly closes, this method falsely made it a solar cell of 28% efficiency."}, "notes": ["If p, d or f levels of Bi and Sb form a band edge, spin–orbit coupling mixes them, which can brighten a weak or forbidden transition, though not one that parity forbids, and can shrink the spread between polarisations.", "The onsets share the error of HSE06's gap. In our tests on 56 compounds of Tl, Pb or Bi, HSE06 without spin–orbit coupling missed the measured gap by 0.5 eV on average, and was usually too wide.", "The remaining notes are on the crystal's structure and ground state.", "The ground state's two gaps alone don't show whether spin–orbit coupling has inverted the bands.", "Without spin–orbit coupling, the gap in r²SCAN+rVV10 of a compound of Pb, Bi or Po can be far wider than the real one, as it is in PbTe and Bi₂Te₃.", "With spin–orbit coupling a gap in r²SCAN+rVV10 is usually too narrow, unless the bands are inverted, so it needn't be nearer the real one than the gap without."], "caution": "Some of these results are doubtful; see the notes after them.", "structure": {"cell": {"a": 4.944, "b": 18.374, "c": 8.495}, "sites": [["Ba", "4a", 0, 0.0305, 0], ["Ba", "4a", 0, 0.2097, 0.3379], ["Cd", "4a", 0, 0.4086, 0.154], ["Bi", "4a", 0, 0.4325, 0.7905], ["Sb", "4a", 0, 0.1676, 0.7332]], "relaxed_in": "r²SCAN+rVV10", "starting_structure": "a calculated one from the Open Quantum Materials Database"}, "values": {"refractive_index_at_long_wavelengths": 3.35, "electronic_permittivity": 11.2, "refractive_index_at_589_nm": 4.18, "refractive_index_at_589_nm_by_polarisation": {"along a": 4.03, "along b": 4.29, "along c": 4.21}, "birefringence_at_long_wavelengths": 0.047, "birefringence_at_589_nm": 0.265, "abbe_number": null, "onset_of_direct_absorption_at_1_per_μm_eV": 0.97, "onset_above_band_gap_eV": 0.21, "onset_of_direct_absorption_at_10_per_μm_eV": 1.85, "direct_absorption_at_589_nm_per_μm": 18, "efficiency_of_an_ideal_solar_cell_0.5_μm_thick_by_direct_absorption_percent": 22.0}, "ground_state": {"method": "r²SCAN+rVV10", "program": "dft", "energy_above_hull_meV_per_atom": 0, "magnetic_order": "none"}, "notes_on_the_results": {"notes": ["Spin–orbit coupling takes much of HSE06's gap, so this spectrum, which lacks it, may be far from the real one.", "Every transition is moved up by 0.21 eV, which makes the least direct gap 0.77 eV, as in HSE06. That is also its band gap.", "The transition across r²SCAN+rVV10's least direct gap, at Γ, is weak: its Kane energy 2|p|²/m is 0.55 eV, as a mean over polarisations (1.7 along a, 0.00 along b and 0.00 along c). The first transition at that point whose mean Kane energy is 1 eV or more lies 0.17 eV higher.", "Some polarisation reaches 1 per μm at 0.94 eV, and at 1.21 eV all of them do, a spread of 0.27 eV. By axis, it is first reached at 1.21 eV along a, 0.94 eV along b and 0.99 eV along c.", "Up to 8 eV, the mean ε₂, smoothed by 0.1 eV, has a peak of 17 at 3.2 eV.", "Light of 589 nm lies above the direct gap, so the index there is the real part of a complex one, which we haven't tested and which can change fast with the wavelength. The mean index doesn't rise from 656 nm to 486, where it is 4.12 and 4.01, so it has no Abbe number.", "Sunlight (AM1.5G) offers 56.6 mA/cm² above the band gap of 0.77 eV, of which a film 500 nm thick on a mirror, with no reflection at its front, absorbs 49.6. With only the radiative loss of a perfect absorber with that gap, a film's efficiency would be 22.0%.", "Spin–orbit coupling, which is left out, narrows the least direct gap by 0.31 eV, and may move the onsets by as much. A solar cell's efficiency could be far from this one.", "Spin–orbit coupling may invert these bands, which would make this spectrum's edge false."]}, "run_times": {"this_property": ["HSE06 single point with band energies (10 atoms, 48 k-points, bands at 2 k-points): 24 s on 32 vCPUs (Intel Xeon).", "r²SCAN+rVV10 single point with independent-particle optics (10 atoms, 120 k-points, 60-point k-mesh for the optics, 155 bands, k·p interpolation between the k-points): 3.1 min on 4 vCPUs (Intel Xeon).", "r²SCAN+rVV10 single point with independent-particle optics (10 atoms, 120 k-points, 1 k-point for the optics, 38 empty bands): 2.1 min on 4 vCPUs (Intel Xeon).", "Together these used 34 vCPU-minutes."]}}